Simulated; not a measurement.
{"material": "amorphous Ta₇₃Si₂₇ oxide", "nominal_atomic_percent": {"O": 70.28, "Si": 8.02, "Ta": 21.69}, "how_its_cells_were_made": "The learned potential PET-MAD-S 1.6 cooled 6 melts of about 101 atoms (starting temperature 4300 to 4500 K) at 96 to 99 K/ps, with its pressure corrected to DFT's, to 45% of their starting temperature, and then to 300 K in a few ps. VASP, in r²SCAN+rVV10 without spin, then relaxed each glass's atoms and volume at 0 K. Springs kept the hot anions from pairing. So fast a quench leaves more disorder than a real glass has, and the composition may really crystallise or unmix.", "cell": "Number 6 of 6. One cell's values scatter about the glass's.", "atoms_in_the_cell": {"O": 71, "Si": 8, "Ta": 22}, "structure": {"method": "A learned potential's quench, last relaxed in r²SCAN+rVV10 by our DFT code.", "cubic_cell_side_angstrom": 11.624, "positions_angstrom": {"O": [[8.67, 11.53, 9.55], [2.16, 0.22, 5.34], [2.7, 11.18, 0.91], [10.21, 2.08, 9.64], [2.26, 6.17, 9.38], [9.5, 6.42, 3.26], [2.32, 7.54, 2.82], [0.49, 0.32, 10.4], [7.29, 8.94, 6.69], [2.24, 2.0, 0.16], [7.95, 8.33, 2.48], [1.24, 9.95, 3.59], [9.34, 11.01, 1.85], [6.42, 6.98, 0.24], [8.9, 1.99, 6.75], [6.89, 0.35, 2.4], [3.57, 9.58, 10.6], [10.07, 11.33, 4.34], [9.52, 3.74, 0.05], [0.1, 10.36, 0.8], [11.07, 1.79, 0.78], [3.23, 8.52, 5.11], [8.66, 2.05, 1.9], [9.3, 2.01, 4.38], [3.27, 1.89, 3.26], [5.35, 9.44, 1.14], [9.11, 8.5, 4.89], [0.28, 5.96, 2.02], [0.54, 6.53, 7.5], [4.47, 4.3, 11.14], [10.9, 9.83, 9.33], [6.21, 3.53, 1.89], [1.64, 4.82, 0.02], [1.36, 7.77, 0.02], [2.78, 4.76, 2.43], [8.7, 4.19, 9.23], [11.12, 0.31, 7.56], [0.97, 4.08, 4.36], [5.65, 11.3, 10.34], [6.49, 0.17, 7.74], [7.58, 5.19, 4.56], [0.91, 0.78, 2.57], [7.46, 11.62, 4.75], [3.64, 6.75, 0.18], [11.19, 4.52, 9.78], [0.01, 1.91, 5.59], [9.89, 8.81, 0.28], [7.36, 1.63, 11.24], [0.55, 3.99, 7.11], [10.49, 3.82, 2.51], [0.71, 8.94, 6.22], [1.45, 8.67, 9.19], [3.92, 10.55, 3.42], [2.19, 3.55, 9.18], [6.89, 2.83, 4.41], [10.53, 8.82, 2.76], [5.48, 8.51, 3.68], [4.62, 7.29, 9.54], [10.0, 4.46, 5.17], [9.0, 10.66, 6.59], [7.38, 4.17, 7.02], [0.3, 6.8, 4.49], [5.13, 10.22, 5.71], [6.35, 5.13, 9.39], [9.83, 8.2, 7.39], [2.55, 2.96, 5.74], [4.56, 4.37, 4.5], [10.92, 7.24, 9.74], [4.92, 1.0, 0.76], [5.81, 6.16, 2.63], [6.62, 2.51, 8.95]], "Si": [[9.99, 2.86, 1.33], [9.89, 3.59, 10.1], [7.23, 3.99, 8.62], [8.9, 9.02, 6.4], [0.95, 3.19, 5.78], [9.28, 7.99, 3.39], [10.35, 9.83, 1.5], [4.43, 9.44, 4.48]], "Ta": [[2.36, 0.04, 3.64], [6.98, 0.72, 9.55], [8.65, 0.54, 3.27], [6.2, 7.9, 2.03], [6.83, 10.76, 6.27], [1.99, 6.26, 1.49], [10.13, 0.82, 5.91], [0.06, 8.28, 7.81], [0.98, 0.59, 0.7], [6.54, 1.77, 1.27], [0.94, 5.0, 8.66], [10.61, 0.24, 9.3], [2.73, 3.58, 10.95], [2.87, 7.82, 10.26], [1.47, 8.36, 4.42], [2.95, 3.55, 3.94], [5.32, 6.03, 10.71], [6.19, 4.5, 3.57], [10.96, 5.28, 3.69], [4.41, 10.76, 0.2], [11.38, 8.6, 10.76], [8.33, 3.51, 5.48]]}}, "density": {"method": "The volume that VASP's r²SCAN+rVV10 gave after the learned potential's quench.", "known_error": "It was 4% from the measured density (root mean square) in 45 oxide glasses and dense films.", "g_per_cm3": 5.65}, "thermal_conductivity": {"method": "Calculated by the harmonic theory of Allen and Feldman, in r²SCAN+rVV10 without spin, by our plane-wave PAW DFT code. That relaxed the cell's atoms again at its volume, to 0.003 eV/Å, and found its force constants by perturbation theory, at 500 eV and Γ. They were interpolated to 4×4×4 wavevectors, with the long-ranged forces of the Born charges. A mode's diffusivity sums its couplings to the others by the heat flux, and we gave that sum's delta function a Gaussian's standard deviation of 1.2 meV, which is four spacings of the lower half of the modes. The modes have Bose–Einstein statistics, and the structure is frozen at every temperature. Anharmonicity, the long free paths of sound waves, any electrons' heat and a film's interfaces are left out.", "known_error": "It usually reads low, and it failed its check on films. For about 55 bulk oxide glasses at room temperature, it gave a median 0.8 of the measured value, and 0.65 to 1.1 for eight in ten. About a quarter of those were measured as diffusivities, which we multiplied by our own heat capacities. For 19 oxide and nitride films the median was 0.8 too, but that range was 0.5 to 1.6, and it predicted the changes between one laboratory's films no better than assuming none. In–Zn and In–Ga–Zn oxides read 0.45 to 0.75, and no oxide of Hf or Zr could be checked. Other temperatures are nearly unchecked, and the cold values can be much lower still, as Si₃N₄'s was at 100 K.", "at_300_k_w_per_m_k": 0.574, "along_x_y_and_z_at_300_k_w_per_m_k": [0.503, 0.608, 0.611], "by_temperature_w_per_m_k": {"100 K": 0.316, "150 K": 0.413, "200 K": 0.482, "250 K": 0.534, "300 K": 0.574, "400 K": 0.63, "500 K": 0.665, "600 K": 0.687}}, "dielectric_response": {"method": "Perturbation theory in r²SCAN+rVV10 by our DFT code, on a shifted 2×2×2 mesh, with the ions' part from the harmonic modes at Γ. One soft mode can dominate that part in a cell.", "known_error": "These weren't themselves checked against measurements. In 356 oxide cells both constants were a median 2% above those of a method in VASP, whose static constant erred by about 25% against measured oxides. That one was 1.6 to 1.8 times too high for five of nine films with much La or Zr, and only 0.4 to 0.6 of the four highest measured constants, those of Nb₂O₅, SrTa₂O₆, LaLuO₃ and a bismuth borate.", "electronic_dielectric_constant": 3.35, "static_dielectric_constant": 11.0, "mean_born_charges_e": {"O": -2.18, "Si": 3.89, "Ta": 5.62}}, "run_times": ["r²SCAN+rVV10 relaxation, perturbation theory with a field and Allen–Feldman sums in our DFT code (101 atoms): 626 s on 16 vCPUs (AMD EPYC)."]}